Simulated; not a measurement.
{"formula": "Ba2GaSbS5", "space_group": "Pnma", "property": "surface energy and band edges", "of": {"face": "(1 0 0)", "termination": "S, with Sb at 0.37 Å beneath it as cut"}, "method": {"name": "r²SCAN+rVV10 on a slab, with HSE06 for the band edges that are marked so", "program": "dft", "known_error": "In our tests on ten faces, ionisation energies were on average 0.4 eV off in HSE06 and 0.8 in r²SCAN, and up to 1.1 and 1.7 too low (MgO), and seven faces' affinities 0.3 and 0.4 eV off on average, and up to 0.9 and 1.2; the surface energy is untested."}, "notes": ["The band edges are the crystal's own, and leave out the face's states in the gap.", "The cut isn't flat, but goes round some atoms.", "The cut breaks 10.1 Ba–S (3.28 to 3.39 Å) bonds per nm², besides 7.6 Sb–S (3.12 to 3.28 Å) contacts, for the two new faces together.", "The slab is bare and stoichiometric. A learned potential (PET-OMat) chose its cut and starting positions, from which r²SCAN+rVV10 relaxed it, with its middle held. A reconstruction may have been missed.", "The values leave out spin–orbit coupling.", "The remaining notes are on the crystal's structure and ground state.", "The gap in r²SCAN+rVV10 is typically 20 to 30% too narrow, by our tests."], "structure": {"cell": {"a": 12.157, "b": 8.868, "c": 8.952}, "sites": [["Ba", "8d", 0.177, 0.0069, 0.1202], ["Ga", "4c", 0.4055, 0.25, 0.3286], ["Sb", "4c", 0.4772, 0.25, 0.9734], ["S", "4c", 0.008, 0.25, 0.967], ["S", "4c", 0.2254, 0.25, 0.3826], ["S", "4c", 0.2888, 0.25, 0.8808], ["S", "8d", 0.0543, 0.5509, 0.6727]], "relaxed_in": "r²SCAN+rVV10", "starting_structure": "a calculated one from the Materials Project", "slab": {"atoms": 72, "thickness_A": 24.3, "surface_cell": {"a": 8.87, "b": 8.95, "gamma": 90.0}}}, "values": {"surface_energy_J_per_m2": 0.49, "ionisation_energy_eV": 6.22, "electron_affinity_eV": 3.68, "ionisation_energy_hse06_eV": 6.49, "electron_affinity_hse06_eV": 3.43, "gap_at_face_eV": 2.38, "filled_surface_states_above_valence_top_eV": 0.16, "tensile_surface_stress_averaged_over_directions_N_per_m": 0.3, "outer_atoms_move_out_from_slab_middle_A": {"S": -0.26}}, "ground_state": {"method": "r²SCAN+rVV10", "program": "dft", "energy_above_hull_meV_per_atom": 0, "magnetic_order": "none"}, "run_times": {"this_property": ["The learned potential PET-OMat, first guess at the structure, which DFT may not use (36 atoms): 24 s on 4 vCPUs (AMD EPYC).", "The learned potential PET-OMat, screening and relaxations of candidate slabs, 3 runs (at most 128 atoms): from 60 s (1 face) to 6.1 min (12 faces) on 16 vCPUs (AMD EPYC), summing to 8.2 min.", "r²SCAN+rVV10 relaxation in a fixed cell (72 atoms, 4 k-points, cell with vacuum, 6 steps): 2.1 min on 16 vCPUs (Intel Xeon).", "r²SCAN+rVV10 single point, 4 runs: from 26 s (36 atoms, 18 k-points) to 3.8 min (72 atoms, 4 k-points, cell with vacuum) on 4 vCPUs (Intel Xeon), summing to 5.7 min.", "r²SCAN+rVV10 relaxation in a fixed cell, 5 runs (4 k-points, cell with vacuum): from 24 s (36 atoms, 5 steps) to 70 s (108 atoms, 5 steps) on 16 vCPUs (AMD EPYC), summing to 4.5 min.", "r²SCAN+rVV10 single point, 8 runs (cell with vacuum): from 11 s (72 atoms, 2 k-points) to 72 s (108 atoms, 4 k-points) on 16 vCPUs (AMD EPYC), summing to 4.1 min.", "r²SCAN+rVV10 single point with band energies, 4 runs: from 10 s (36 atoms, 18 k-points, bands at 1 k-point) to 3.1 min (108 atoms, 4 k-points, bands at 12 k-points, cell with vacuum) on 16 vCPUs (AMD EPYC), summing to 6.8 min.", "r²SCAN+rVV10 single point with band energies (36 atoms, 8 k-points, bands at 1 k-point): 21 s on 4 vCPUs (AMD EPYC).", "HSE06 single point with band energies (36 atoms, 8 k-points, bands at 4 k-points): 32 s on 32 vCPUs (AMD EPYC).", "HSE06 single point, 3 runs (cell with vacuum): from 57 s (72 atoms, 1 k-point) to 95 s (72 atoms, 2 k-points) on 16 vCPUs (AMD EPYC), summing to 3.5 min.", "Together these used 8.5 vCPU-hours.", "These runs were for 3 cuts of its faces together."]}}